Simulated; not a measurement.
{"formula": "Ag5PTe2S4", "space_group": "Amm2", "property": "band gap", "method": {"name": "HSE06, without phonons or spin–orbit coupling, but for the values that name the coupling", "program": "dft", "known_error": "In our tests HSE06 closed several narrow gaps, of up to 0.3 eV, and an optical one of 0.75 eV. A zero can also be false where the real crystal has a lower symmetry."}, "notes": ["The calculation keeps the crystal's symmetry, so it could miss a gap that needs orbitals or charges to order, or atoms to pair.", "The change that spin–orbit coupling makes to the gap is from HSE06 made self-consistent with it.", "A gap that the coupling opens usually lies between inverted bands.", "The remaining notes are on the crystal's structure and ground state.", "r²SCAN puts Cu's and Ag's filled d levels too high, so such a compound's gap is typically 0.6 to 1.1 eV too narrow, and can close."], "caution": "The crystal's structure or ground state is in some doubt; see the notes after the results.", "structure": {"cell": {"a": 8.122, "b": 11.339, "c": 6.024}, "sites": [["Ag", "2a", 0, 0, 0], ["Ag", "8f", 0.2972, 0.1884, 0.4881], ["P", "2b", 0.5, 0, 0.0679], ["Te", "4d", 0, 0.205, 0.7283], ["S", "4c", 0.289, 0, 0.2592], ["S", "4e", 0.5, 0.1476, 0.8657]], "relaxed_in": "r²SCAN", "starting_structure": "a calculated one from the Alexandria database"}, "values": {"band_gap_eV": 0.0, "band_gap_with_spin_orbit_eV": 0.15}, "ground_state": {"method": "r²SCAN", "program": "dft", "energy_above_hull_meV_per_atom": 61, "band_gap_eV": 0.0, "band_gap_with_spin_orbit_eV": 0.0, "magnetic_order": "none"}, "notes_on_the_results": {"notes": ["The bands touch, cross or nearly do, so any gap is under 0.05 eV.", "The band edges aren't followed once the gap has closed, so how far the bands overlap or have crossed is unknown.", "The remaining notes are on the crystal's structure and ground state.", "Started from a learned potential's guess instead, DFT relaxes the crystal into another form, with space group Amm2 and 23.53 Å³ per atom, which is 11 meV per atom lower, and which the energy above the hull doesn't count."]}, "run_times": {"this_property": ["HSE06 single point with band energies, 3 runs (12 atoms, 90 k-points): from 89 s (bands at 11 k-points) to 1.7 min (bands at 15 k-points) on 16 vCPUs (AMD EPYC), summing to 4.7 min.", "HSE06 single point (12 atoms, 90 k-points): 3.3 min on 16 vCPUs (AMD EPYC).", "HSE06+SOC single point with band energies, 3 runs (12 atoms, 90 k-points): from 7.4 min (bands at 3 k-points) to 11 min (bands at 14 k-points) on 32 vCPUs (AMD EPYC), summing to 28 min.", "Together these used 17 vCPU-hours."]}}